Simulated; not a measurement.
{"formula": "ZrTaNbIr", "space_group": "F-43m", "property": "Bader charges", "method": {"name": "r²SCAN, with Bader's analysis of the density", "program": "our DFT code", "known_error": "In our tests on over 100 crystals, our DFT code's and VASP's mean charges of an element differed by 0.01 e in the median, and by about 0.3 e at most, in perchlorates, where our DFT code's match a calculation with all the electrons."}, "notes": ["A Bader charge is not an oxidation state: in a salt it's usually smaller, and in an alloy it also counts how the atoms share the space.", "Our own script averages the atoms' charges, and gives any maximum of the density on a bond between two like atoms of a non-metal or metalloid to those atoms.", "Electrons between the atoms, as in an electride, count as an atom's unless the density has a maximum there.", "The values leave out spin–orbit coupling."], "values": {"mean_charges_e": {"Zr": 1.38, "Ta": 0.73, "Nb": 0.04, "Ir": -2.15}, "mean_basin_volumes_Å3": {"Zr": 13.1, "Ta": 15.9, "Nb": 17.1, "Ir": 23.8}}, "structure": {"cell": {"a": 6.535}, "sites": [["Zr", "4a", 0, 0, 0], ["Ta", "4b", 0.5, 0.5, 0.5], ["Nb", "4c", 0.25, 0.25, 0.25], ["Ir", "4d", 0.75, 0.75, 0.75]], "relaxed_in": "r²SCAN", "starting_structure": "a calculated one from the Alexandria database"}, "ground_state": {"method": "r²SCAN", "program": "our DFT code", "energy_above_hull_meV_per_atom": 104, "magnetic_order": "none"}, "run_times": {"this_property": ["Our DFT code, r²SCAN single point with Bader charges (4 atoms, 15×15×15 k-mesh): 21 s on 4 vCPUs (Intel Xeon)."]}}